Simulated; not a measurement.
{"formula": "AsTeS3", "space_group": "P2_1/c", "property": "band gap under pressure", "method": {"name": "r²SCAN+rVV10, from cells of slightly less and more volume with the shape and atoms relaxed, at 0 K", "program": "dft", "known_error": "In our tests of r²SCAN on nine mostly stiff crystals without moments, the gap's dE/d ln V was on average 1.0 eV from the measured one and its dE/dP 7 meV per GPa, though a soft crystal's error per GPa can be many times that."}, "notes": ["Its molecules, chains or layers are only weakly bound to one another, so the modulus, and any slope per GPa, is rough.", "The slopes leave out spin–orbit coupling, which can change them."], "caution": "Some of these results are doubtful; see the notes after them.", "values": {"gap_slope_with_pressure_meV_per_GPa": -252, "gap_slope_with_log_volume_eV": 3.99, "least_direct_gap_slope_with_log_volume_eV": 3.99, "hydrostatic_bulk_modulus_GPa": 15.8}, "structure": {"cell": {"a": 3.569, "b": 16.459, "c": 9.016, "beta": 91.26}, "sites": [["As", "4e", 0.2515, 0.1237, 0.4737], ["Te", "4e", 0.2913, 0.5839, 0.6313], ["S", "4e", 0.2465, 0.7059, 0.9482], ["S", "4e", 0.2528, 0.029, 0.6586], ["S", "4e", 0.2747, 0.0949, 0.0657]], "relaxed_in": "r²SCAN+rVV10", "starting_structure": "a calculated one from the Alexandria database"}, "ground_state": {"method": "r²SCAN+rVV10", "program": "dft", "energy_above_hull_meV_per_atom": 113, "band_gap_eV": 0.21, "band_gap_with_spin_orbit_eV": 0.22, "magnetic_order": "none"}, "notes_on_the_results": {"notes": ["With 1% less and more volume (steps of 0.01 in ln V), and the shape and atoms relaxed, the pressure changes by +0.17 and −0.15 GPa, which is a bulk modulus of 15.8 GPa. Each 1% of volume changes a by 0.08%, b by 0.54% and c by 0.38%, and the angles too.", "The r²SCAN+rVV10 gap changes by −43 meV when squeezed and by +37 meV when stretched, so dE/d ln V is 3.99 eV and dE/dP is −251.8 meV per GPa.", "The gap stays direct, so the least direct gap has nearly the same slope.", "Its elastic constants didn't settle whether the structure is mechanically stable, and these results are for it with its symmetry kept.", "The remaining notes are on the crystal's structure and ground state.", "In r²SCAN+rVV10, a gap as narrow as this crystal's is often half the real one, or less."]}, "run_times": {"this_property": ["r²SCAN+rVV10 relaxation in a fixed cell, 9 runs (20 atoms, 72 k-points): from 14 s (1 step) to 53 s (9 steps) on 16 vCPUs (AMD EPYC), summing to 5.5 min.", "r²SCAN+rVV10 single point with band energies, 3 runs (20 atoms, bands at 117 k-points): from 24 s to 28 s (both of those: 40 k-points) on 16 vCPUs (AMD EPYC), summing to 78 s.", "Together these used 1.8 vCPU-hours."]}}